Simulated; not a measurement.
{"formula": "KNa2BO3", "space_group": "Pmmn", "property": "point defect", "of": {"defect": "Be on B's site"}, "method": {"name": "HSE06 supercell at one k-point, with the atoms held where r²SCAN left them after a search in PBEsol, and corrected for its size", "program": "VASP 6.6.1, with our DFT code for the band gap and the permittivities, and pydefect 0.10.1 for the correction", "known_error": "Only two deep acceptors' levels were checked, which were 0.06 and 0.13 eV deeper than measured; it binds localised holes less deeply than our study in r²SCAN, by up to 2 eV in the widest gaps."}, "notes": ["Charges from +1 to −1 were calculated, in a supercell of 56 atoms whose images lie 9.9 Å apart. There, at one mean-value k-point, away from Γ, VASP relaxed eight defect structures with PBEsol, and then, with r²SCAN, the best at each charge that the defect held. A relaxation stops, often at its first step in the second functional, once it is predicted to gain under 4 meV more in the first or 8 meV in the second, and that gain is counted. One that runs out of steps may have up to 50 meV left. The size correction (after Kumagai and Oba) uses a static permittivity of 6.1 to 6.6 by axis.", "Only the nearest neighbours are listed, so longer bonds may be left out.", "The remaining notes are on the crystal's structure and ground state.", "The gap in r²SCAN is typically 20 to 30% too narrow, by our tests."], "caution": "Some of these results are doubtful; see the notes after them.", "structure": {"origin_choice": 2, "cell": {"a": 5.581, "b": 5.983, "c": 5.55}, "sites": [["K", "2a", 0.25, 0.25, 0.0779], ["Na", "4e", 0.25, 0.5208, 0.6255], ["B", "2b", 0.25, 0.75, 0.2041], ["O", "2b", 0.25, 0.75, 0.9558], ["O", "4f", 0.5371, 0.25, 0.6648]], "relaxed_in": "r²SCAN", "starting_structure": "a measured one from the Crystallography Open Database"}, "values": {"host_band_gap_eV": 4.68, "stable_charges": [0, -1], "further_charges_may_be_stable": true, "transition_levels": [{"charges": "0/-1", "above_valence_band_eV": 1.44, "below_conduction_band_eV": 3.23}]}, "ground_state": {"method": "r²SCAN", "program": "our DFT code", "energy_above_hull_meV_per_atom": 0, "magnetic_order": "none"}, "notes_on_the_results": {"notes": ["VASP then ran HSE06 on two of the defect's structures and on the perfect cell, with the atoms held. Those are the states that were stable in r²SCAN or might become so, and the hybrid hasn't tested any other charge. The valence-band top is the perfect cell's highest level, moved by r²SCAN's step from its k-point to the true top, and the gap of 4.7 eV is HSE06's by our DFT code.", "As the Fermi level rises through the gap, the defect's charge goes from 0 to −1. (0/−1) lies 1.44 eV above the valence-band top and 3.23 eV below the conduction-band bottom. No positive state was found to be stable in the gap (but no starting structure put a second hole into the first one's distortion).", "Counting from the valence-band top, the study from r²SCAN's energies, in the same gap, has (0/−1) at 2.38 eV. That study's energy at a charge of 0 isn't plain r²SCAN's, whose self-interaction tends to spread a carrier. The trapped hole's energy is taken from its orbital, as calculated in the same structure without that carrier.", "At a charge of −1, it has 3 O at 1.55 Å, where B had 3 O at 1.39 Å. At a charge of 0, with one unpaired electron and 91% of the atoms' spin on two O, it has 3 O at 1.47 to 1.55 Å, where B had 3 O at 1.39 Å.", "With self-interaction taken out, the study in r²SCAN traps a hole 2.38 eV from the valence-band top, at a charge of 0. Methods can differ by half an eV or more on such a carrier, even on one structure.", "HSE06 often makes so wide a gap too narrow, by a few tenths of an eV or, in the widest, by over 2 eV, so levels may lie further from one edge or both than is given, and one just inside the true gap may be missed."]}, "run_times": {"this_property": ["Our DFT code, r²SCAN single point (14 atoms, 54 k-points): 7 s on 4 vCPUs (AMD EPYC).", "Our DFT code, HSE06 single point (14 atoms, 36 k-points): 19 s on 16 vCPUs (AMD EPYC).", "Our DFT code, r²SCAN single point with band energies (14 atoms, 108 k-points, bands at 4 k-points): 9 s on 4 vCPUs (AMD EPYC).", "Our DFT code, r²SCAN DFPT Γ-point phonons, permittivity and Born charges with their ground state (14 atoms, 54 k-points, further k-points of its own for the field's response): 24 s on 16 vCPUs (AMD EPYC).", "pydefect, finite-size charge corrections, 14 runs: 1 to 2 s each on 4 vCPUs (AMD EPYC), summing to 27 s.", "Its runs, timed or not, include those on the perfect crystal, and the semilocal search for the defect's structures."]}}